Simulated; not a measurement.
{"formula": "CaY2Pd", "space_group": "P4/mmm", "property": "optical response and colour of a metal", "method": {"name": "r²SCAN", "program": "dft", "known_error": "In our tests on 21 metals, its reflectance near 633 nm missed the measured one by 4 percentage points in the median, but by 19 to 28 in copper, TiN and AuAl₂, and in an earlier test by 38 in VN."}, "notes": ["The spectrum is that of independent particles, without local fields or spin–orbit coupling. The free electrons' damping isn't calculated, but taken as 0.1 eV. The transitions between bands are smeared by 0.1 eV, and their lifetimes, which would smooth peaks and dips, are left out.", "A reflectance is a flat surface's at normal incidence, and the colour is that of its mirror reflection in daylight. They and ε are means over polarisations. The film is free-standing and has that mean ε, and the sunlight is AM1.5G. The sphere is far smaller than the wavelength, and a value for a range is a mean over photon energy.", "The lowest plasmon is taken as the first energy at which ε₁ rises through zero with an ε₂ under 2, or under 5 if that zero is sharp. The strongest peak of energy loss can lie far higher."], "structure": {"cell": {"a": 3.553, "c": 9.396}, "sites": [["Ca", "1a", 0, 0, 0], ["Y", "2h", 0.5, 0.5, 0.3232], ["Pd", "1b", 0, 0, 0.5]], "relaxed_in": "r²SCAN", "starting_structure": "a calculated one from the Alexandria database"}, "values": {"unscreened_plasma_energy_of_free_electrons_eV": 3.94, "least_unscreened_plasma_energy_over_polarisations_eV": 3.68, "polarisation_of_plasmon_and_onset": "along c", "lowest_plasmon_eV": 6.05, "interband_onset_eV": null, "reflectance_percent": {"450 nm": 51, "550 nm": 56, "633 nm": 61, "650 nm": 60}, "permittivity_at_633_nm": {"ε1": -7.6, "ε2": 13}, "interband_ε2": {"0.5 eV": 41, "0.75 eV": 24, "1 eV": 31, "1.25 eV": 20, "1.5 eV": 16, "2 eV": 12, "3 eV": 3.3, "5 eV": 6.4}, "plasmonic_quality_−ε1/ε2_at_633_nm": 0.57, "colour_CIELAB": {"L*": 81, "a*": 0, "b*": 7, "C*": 7}, "sunlight_absorbed_by_an_opaque_piece_percent": 40, "daylight_through_a_10_nm_film_percent": 42, "width_of_hyperbolic_range_eV": 0.0, "absorption_of_a_small_sphere_in_water_um2_per_um3": {"400 to 700 nm": 42, "700 to 1350 nm": 7.1}, "mean_interband_ε2_from_800_to_2500_nm": 25}, "ground_state": {"method": "r²SCAN", "program": "dft", "energy_above_hull_meV_per_atom": 96, "magnetic_order": "none"}, "notes_on_the_results": {"notes": ["The free electrons' plasma energy is 3.94 eV (3.7 across c and 4.4 along c). The plasmon is given for light polarised along c, where the crystal conducts best. That polarisation's ε₁ first rises through zero at 3.14 eV, but with an ε₂ of 2.8 that is too damped to count as a plasmon. With such a loss a zero counts only if its width is under a fifth of its energy, and this one's width is 0.78 eV. The lowest zero that is sharp, or has little loss, is the plasmon at 6.05 eV. By axis, the lowest plasmons are: none under 8 eV (a zero at 0.85 eV is too damped) across c and 6.05 eV (a zero at 3.14 eV is too damped) along c.", "Up to 8 eV, the mean ε₂ of the transitions between bands has local peaks of 7.1 at 4.7 eV and 4.7 at 6.8 eV. For light polarised along c, the ε₂ of the transitions between bands is already over 1 at 0.3 eV, the lowest energy that is looked at, so no onset is given. A clear window, in which it stays under 1 just above the plasmon, is looked for only where the plasmon lies under 5 eV.", "At 633 nm, depending on the polarisation, it reflects 63% across c and 56% along c, a contrast of 8 points by the unrounded values.", "Between 0.5 and 5 eV, a small sphere of it in water absorbs with its most prominent peak at 2.82 eV, where its cross-section for each volume is 74 μm² per μm³ and ε is −2.9 + 3.7i for the polarisation that absorbs most. The sphere's plasmon needs ε₁ near −3.5 and a small ε₂.", "From 5.02 eV to 5.36 eV, ε₁ is negative for one polarisation and positive for another, and that is the widest of several such stretches. But to count as hyperbolic it has to be larger in size than ε₂ in both, and no such range is 0.05 eV wide. Within that stretch it comes nearest at 5.17 eV, where ε is −0.93 + 6.9i across c and 0.79 + 5.8i along c."]}, "run_times": {"this_property": ["r²SCAN single point with independent-particle optics (4 atoms, 486 k-points, 79 bands, k·p interpolation between the k-points): 19 s on 4 vCPUs (AMD EPYC)."]}}